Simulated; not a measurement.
{"formula": "ZnAl2Se4", "space_group": "I-4", "property": "point defect", "of": {"defect": "Mg on Al's site", "site": ["Al", "2b", 0, 0, 0.5]}, "method": {"name": "HSE06 supercell at one k-point, with the atoms held where r²SCAN left them after a search in PBEsol, and corrected for its size", "program": "VASP 6.6.1, with our DFT code for the band gap and the permittivities, and pydefect 0.10.1 for the correction", "known_error": "Only two deep acceptors' levels were checked, which were 0.06 and 0.13 eV deeper than measured; it binds localised holes less deeply than our study in r²SCAN, by up to 2 eV in the widest gaps."}, "notes": ["Charges from +1 to −1 were calculated, in a supercell of 56 atoms whose images lie 11.1 Å apart. There, at one mean-value k-point, away from Γ, VASP relaxed nine defect structures with PBEsol, and then, with r²SCAN, the best at each charge that the defect held. A relaxation stops, often at its first step in the second functional, once it is predicted to gain under 4 meV more in the first or 8 meV in the second, and that gain is counted. One that runs out of steps may have up to 50 meV left. The size correction (after Kumagai and Oba) uses a static permittivity of 8.3 to 8.4 by axis. Of two sites it is on the one that is lowest at a charge of −1, by 0.04 eV in PBEsol. Its other charges were started only there, and on another site its levels may differ.", "This Mg has no valence electron left to give once the defect's charge is −1, so at +1 the further holes are on the host's atoms. Only the nearest neighbours are listed, so longer bonds may be left out.", "The remaining notes are on the crystal's structure and ground state.", "The gap in r²SCAN is typically 20 to 30% too narrow, by our tests."], "caution": "Some of these results are doubtful; see the notes after them.", "values": {"host_band_gap_eV": 3.3, "stable_charges": null, "transition_levels": [{"charges": "+1/0", "above_valence_band_eV": null, "below_conduction_band_eV": null}, {"charges": "0/-1", "above_valence_band_eV": null, "below_conduction_band_eV": null}]}, "structure": {"cell": {"a": 5.571, "c": 10.909}, "sites": [["Zn", "2a", 0, 0, 0], ["Al", "2b", 0, 0, 0.5], ["Al", "2c", 0, 0.5, 0.25], ["Se", "8g", 0.2385, 0.2511, 0.6313]], "relaxed_in": "r²SCAN", "starting_structure": "a measured one from the Crystallography Open Database"}, "ground_state": {"method": "r²SCAN", "program": "our DFT code", "energy_above_hull_meV_per_atom": 0, "magnetic_order": "none"}, "notes_on_the_results": {"notes": ["VASP then ran HSE06 on three of the defect's structures and on the perfect cell, with the atoms held. Those are the states that were stable in r²SCAN or might become so, and the hybrid hasn't tested any other charge. The valence-band top is the perfect cell's highest level, moved by r²SCAN's step from its k-point to the true top, and the gap of 3.3 eV is HSE06's by our DFT code.", "As the Fermi level rises through the gap, the defect's charge seems to go from +1 to 0, then −1. (+1/0) isn't settled: at a charge of 0, the study in r²SCAN, with self-interaction taken out, traps its hole, and the hybrid binds it less than that study does, and by under 0.6 eV if at all, on a structure from that study. The charge of +1 may not be stable at all, since the state at a charge of 0 may lie lower. (0/−1) isn't settled: at a charge of 0, the study in r²SCAN, with self-interaction taken out, traps its hole, and the hybrid binds it less than that study does, and by under 0.6 eV if at all, on a structure from that study. Whatever that state's energy, the charges +1 and −1 cross 0.28 eV above the valence-band top and 3.02 eV below the conduction-band bottom, so the acceptor level is at least that deep.", "Counting from the valence-band top, the study from r²SCAN's energies, in the same gap, has (0/−1) at 0.79 eV. That study's energy at a charge of 0 isn't plain r²SCAN's, whose self-interaction tends to spread a carrier. The trapped hole's energy is taken from its orbital, as calculated in the same structure without that carrier.", "At a charge of −1, it has 4 Se at 2.53 Å, where Al had 4 Se at 2.40 Å. At a charge of +1, it has 4 Se at 2.44 to 2.59 Å, where Al had 4 Se at 2.40 Å, and lies 0.6 Å off the site, and 2 Se atoms have moved 0.7 to 0.8 Å off their sites, and two Se have formed a bond of 2.46 Å.", "With self-interaction taken out, the study in r²SCAN traps a hole 0.79 eV from the valence-band top, at a charge of 0. Methods can differ by half an eV or more on such a carrier, even on one structure.", "These further numbers aren't settled. A state at a charge of 0 isn't counted, since a carrier is bound less than in r²SCAN with its self-interaction taken out. If it is counted, then by HSE06's own states, at +1, 0 and −1, (+1/0) lies 0.11 eV above the valence-band top, and (0/−1) lies 0.44 eV above the valence-band top.", "No starting structure put a second hole into the first one's distortion, so a state with two may lie lower than any here, which would deepen its level or add one.", "HSE06 often makes so wide a gap too narrow, by a few tenths of an eV or, in the widest, by over 2 eV, so levels may lie further from one edge or both than is given, and one just inside the true gap may be missed.", "The remaining notes are on the crystal's structure and ground state.", "Only estimates put some other structures of this formula higher, so one may still be lower. They rest partly on a stored DFT result in our DFT code's r²SCAN+rVV10, shifted by a fit to the scale of our DFT code's r²SCAN, and partly on a structure that a learned potential relaxed, and DFT didn't."]}, "run_times": {"this_property": ["Our DFT code, r²SCAN single point (7 atoms, 4×4×4 k-mesh): 7 s on 4 vCPUs (Intel Xeon 6975P-C).", "Our DFT code, HSE06 single point with band energies (7 atoms, 4×4×4 k-mesh, bands at 2 k-points): 39 s on 16 vCPUs (Intel Xeon).", "Our DFT code, r²SCAN single point with band energies (7 atoms, 128 k-points, bands at 4 k-points): 8 s on 4 vCPUs (Intel Xeon 6975P-C).", "Our DFT code, r²SCAN DFPT Γ-point phonons, permittivity and Born charges with their ground state (7 atoms, 5×5×5 k-mesh, further k-points of its own for the field's response): 28 s on 16 vCPUs (AMD EPYC).", "pydefect, finite-size charge corrections, 16 runs: 2 to 4 s each on 4 vCPUs (AMD EPYC), summing to 43 s.", "Its runs, timed or not, include those on the perfect crystal, and the semilocal search for the defect's structures."]}}